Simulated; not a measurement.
{"formula": "Co(H2SeO3)2Cl2·2H2O", "space_group": "P2_1/c", "property": "relaxed structure and formation energy", "method": {"name": "r²SCAN+U+rVV10 (U = 2.3 eV on Co)", "program": "dft", "known_error": "On molecular and organic crystals with hydrogen in our tests, none with a Hubbard U, it put 14 formation energies 0.1 eV per atom below their measured enthalpies, and made volumes 5% too small, on average. Its competing phases and elements may have used any of our builds. Put on one zero, their energies agreed within 0.13 meV per atom in nine of ten, but about one magnetic run in fifty ended in another state."}, "notes": ["The hull is built from a list of measured and predicted phases of these elements, in the same method. Most of those were relaxed by a learned potential and then loosely by DFT, which in a few left the potential's cell as it was.", "The energies of the metals with a U, and of O₂, F₂ and Cl₂, each have a shift that is fitted to measured formation enthalpies.", "The formation energy leaves out zero-point energy, which matters with so much hydrogen.", "A label such as H1 counts that element's sites, in the structure's order.", "Our list of phases has no other structure of this formula, so none was compared.", "Its gap is called direct or indirect in the zone of the magnetic cell, which is twice as large as the crystal's primitive cell and folds its bands.", "In our tests on oxides, the gap in r²SCAN with a U missed measured ones by 0.5 eV on average, and was about as often too wide as too narrow.", "r²SCAN+U+rVV10 can choose the wrong magnetic order, or give one to a crystal that really has none."], "caution": "Some of these results are doubtful; see the notes after them.", "values": {"formation_energy_eV_per_atom": -1.021, "energy_above_hull_meV_per_atom": 0, "band_gap_eV": 3.67, "gap_is_direct": true, "least_direct_gap_eV": 3.67, "density_g_per_cm3": 3.04, "volume_Å3_per_atom": 11.04, "magnetic_order": "antiferromagnetic", "kind_of_order_is_decided_in_this_method": true, "net_moment_μB_per_formula_unit": 0.0, "dimensions_of_bonding": 0, "is_polar": false, "nearest_neighbours_Å": {"H–O": 0.98, "Se–O": 1.67, "Co–O": 2.06, "H–Cl": 2.17}, "neighbours": {"Co": "4 O (2 at 2.06 and 2 at 2.11 Å) and 2 Cl at 2.42 Å [CoO₄Cl₂ octahedron]", "H1, H3 and H4": "1 O at 0.98 to 0.99 Å, facing 1 O at 1.75 to 1.89 Å (O–H···O 153 to 169°)", "H2": "1 O at 0.98 Å, facing 1 Cl at 2.17 Å (O–H···Cl 174°)", "Se": "3 O (1 at 1.67, 1 at 1.75 and 1 at 1.79 Å) [SeO₃ trigonal pyramid]", "Cl": "1 H at 2.17 Å (bonded to another atom) and 1 Co at 2.42 Å", "O1 and O4": "1 H at 0.99 Å and 1 Se at 1.75 to 1.79 Å", "O2": "1 Se at 1.67 Å and 1 Co at 2.11 Å (Se–O–Co 120°)", "O3": "2 H at 0.98 Å (107° apart) and 1 Co at 2.06 Å"}, "lowest_mixture_of_other_formulas": [{"formula": "CoCl2·4H2O", "space_group": "P2_1/c", "share_of_atoms": 0.714, "formation_energy_eV_per_atom": -1.101, "structure_is_from": "the Materials Project"}, {"formula": "SeO2", "space_group": "P4_2/mbc", "share_of_atoms": 0.286, "formation_energy_eV_per_atom": -0.788, "structure_is_from": "the Materials Project"}], "energy_above_that_mixture_meV_per_atom": -9}, "structure": {"cell": {"a": 5.088, "b": 14.396, "c": 6.338, "beta": 93.11}, "sites": [["Co", "2a", 0, 0, 0], ["H", "4e", 0.0888, 0.1915, 0.1973], ["H", "4e", 0.2406, 0.5631, 0.1602], ["H", "4e", 0.2797, 0.7375, 0.6815], ["H", "4e", 0.4272, 0.5856, 0.3593], ["Se", "4e", 0.3039, 0.1722, 0.7755], ["Cl", "4e", 0.2338, 0.5554, 0.8184], ["O", "4e", 0.0574, 0.2407, 0.3017], ["O", "4e", 0.2465, 0.1177, 0.0017], ["O", "4e", 0.2442, 0.5741, 0.3124], ["O", "4e", 0.4536, 0.749, 0.6242]], "relaxed_in": "r²SCAN+U+rVV10 (U = 2.3 eV on Co)", "before_relaxation": {"source": "a calculated one from the Materials Project", "space_group": "P2_1/c", "cell": {"a": 5.174, "b": 14.971, "c": 6.56, "beta": 93.15}, "sites": [["Co", "2a", 0, 0, 0], ["H", "4e", 0.0834, 0.1966, 0.2139], ["H", "4e", 0.2271, 0.5563, 0.1523], ["H", "4e", 0.2927, 0.7304, 0.6663], ["H", "4e", 0.4231, 0.5785, 0.3396], ["Se", "4e", 0.2929, 0.169, 0.7923], ["Cl", "4e", 0.2375, 0.5582, 0.8036], ["O", "4e", 0.0464, 0.2448, 0.3132], ["O", "4e", 0.2374, 0.1161, 0.0145], ["O", "4e", 0.2395, 0.5676, 0.3007], ["O", "4e", 0.4654, 0.7451, 0.6141]]}}, "notes_on_the_results": {"notes": ["DFT reaches this structure both by itself and after a learned potential has taken the relaxation's first steps. No distortion of lower symmetry was looked for, except any that an order of spins or orbitals brings, so the crystal may be unstable against one.", "Through its 2 Cl and 4 O, Co shares corners with 2 Se. Through its 3 O, Se shares a corner with 1 Co.", "The strongest bonds, judged by their lengths, form separate CoH₈Se₂Cl₂O₈ groups, and the shortest contact between those is H–O at 1.75 Å. Between atoms other than H it is O–O at 2.67 Å.", "The formation energy is relative to Co's fitted energy, H₂ molecules, trigonal Se, Cl₂'s fitted energy and O₂'s fitted energy.", "The relaxed crystal is itself among the listed phases, one from the Materials Project, and the Materials Project or the COD lists a sample in its space group.", "Occupations of the d shells' natural orbitals, out of 1 for each spin, with U = 2.3 eV on Co: Co, majority 1.00 × 3, 0.99 × 2 and minority 0.99 × 2, 0.12, 0.11, 0.04.", "The electrons with a U may settle in several states, and this is the lowest that a search found in this cell."]}, "run_times": {"relaxation_and_ground_state": ["The learned potential PET-OMat, first guess at the structure, which DFT may not use (42 atoms): 22 s on 4 vCPUs (AMD EPYC).", "r²SCAN+U+rVV10 single point, 20 runs: from 7 s (42 atoms, 20 k-points, light settings) to 57 s (84 atoms, 12 k-points, spin-polarised, light settings) on 16 vCPUs, summing to 7.0 min.", "r²SCAN+U+rVV10 search for the lowest filling of the orbitals, 2 runs (spin-polarised, light settings): 50 s (84 atoms, 4 k-points) and 93 s (42 atoms, 9 k-points) on 16 vCPUs (AMD EPYC).", "r²SCAN+U+rVV10 search for the lowest filling of the orbitals (42 atoms, 6 k-points, spin-polarised, light settings): 16 min on 4 vCPUs (Intel Xeon).", "r²SCAN+U+rVV10 relaxation, 6 runs (spin-polarised): from 34 s (42 atoms, 96 k-points, 2 steps) to 2.4 min (84 atoms, 48 k-points, 2 steps) on 16 vCPUs, summing to 6.0 min.", "r²SCAN+U+rVV10 single point with band energies, 2 runs (84 atoms, 48 k-points, spin-polarised): 2.4 min (bands at 41 k-points) and 3.3 min (bands at 49 k-points) on 16 vCPUs (AMD EPYC).", "Together these used 6.7 vCPU-hours."]}}